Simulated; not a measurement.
{"material": "Rh(001) on Li₂O(111) (antifluorite structure)", "family": "metal films on oxides and halides", "design": {"metal": "Rh(001)", "substrate": "Li2O(111)"}, "interface": "Rh(001) on Li₂O(111) (antifluorite structure)", "metal_structure": "fcc", "model": "A clean film on a clean face, at 0 K. It is strained to a common cell with at least six of its atoms to a layer, and never to a smaller one or a multiple of that, even where the two lattices match, so it usually meets the face at many different sites. The work of adhesion is the work to part them, or twice the metal's surface energy if that is less. The contact angle follows from it by the Young–Dupré equation.", "method": "r²SCAN+rVV10 with PAW at 450 eV, in the DFT code. The learned potential PET-MAD searched for the face's reconstruction and the film's placing, and DFT relaxed the lowest that it found, with the ceramic's lower half held and the film's outer layers rigid. There is no dipole correction. Each material's crystal and surface energy, and an insulator's band edges, were calculated once beforehand, and aren't among this design's timed runs.", "check_against_measurements": {"summary": "The work of adhesion was compared with published wetting, mostly read at second hand (Harding 1970, Ogino 1973, Li 1992, Gladkikh 2015, and others). Nearly all is of liquid drops, whose works were divided by 0.78, the median ratio of the liquids' measured tensions to the calculated surface energies. On 46 pairs, changes were 0.73 J/m² off, against 0.84 for predicting none, but changes of substrate alone were no better than predicting none, and Fe, Co and Ni on silica came out about 1 J/m² too low. So the least change is supported only for a change of metal. A single contact angle, fitted to all pairs, does better, at 0.60. Pairs that reacted in the laboratory were left out, though some are allowed here, such as Ti on MgO. The angle was not scored, and the height and the barrier are unchecked. Three pairs that were found later, on Y₂O₃ and BaTiO₃, were missed by 0.4 to 0.6 J/m², and leave those figures nearly as they are. Only 16 of the listed crystals were compared, so the rest are unchecked, as are films of Sb, Bi and compounds.", "properties": {"work of adhesion": {"bar": "missed, with an error in a change of 0.73 J/m² where at most 0.45 was allowed, and 73% of signs right where 80% were needed", "least_change_taken_as_resolved": "0.8 J/m²"}}, "failed": {"a work of adhesion's change between two substrates": "an error in a change of 0.68 J/m², against a bar of 0.45 and 0.60 for predicting no change"}}, "work_of_adhesion_J_per_m2": 1.06, "work_to_part_J_per_m2": 1.06, "work_to_part_before_sides_relax_J_per_m2": 1.28, "work_to_part_by_PET_MAD_J_per_m2": 0.75, "given_back_as_sides_relax_J_per_m2": {"film": 0.11, "ceramic": 0.1}, "contact_angle_degrees": 131, "metal_surface_energy_J_per_m2": 3.08, "ceramic_surface_energy_mean_of_both_faces_J_per_m2": 0.76, "first_layer_above_highest_ceramic_atom_angstrom": 1.97, "first_layer_to_nearest_ceramic_atom": {"Rh–Li": {"least_angstrom": 2.5, "mean_angstrom": 2.55, "film_atoms": 6, "film_atoms_near_the_least": 6, "near_means_within_angstrom": 0.35}, "Rh–O": {"least_angstrom": 2.41, "mean_angstrom": 2.85, "film_atoms": 6, "film_atoms_near_the_least": 2, "near_means_within_angstrom": 0.35}}, "in_the_top_angstrom_of_a_cell_of_the_bare_face": "1 Li and 1 O", "area_angstrom2": 45.1, "film_principal_strains": [0.0429, 0.0035], "angle_as_laid_between_film_shortest_in_plane_bond_and_face_shortest_repeat_degrees": 0.0, "k_mesh": [5, 3, 1], "electron_barrier_with_HSE06_edges_eV": 4.17, "ceramic_HSE06_gap_on_its_mesh_eV": 6.67, "barrier_range_over_the_middle_atoms_eV": 0.53, "barrier_definition": "The bulk's HSE06 conduction edge, lined up on the electrostatic potential at the slab's middle atoms, less the slab's r²SCAN+rVV10 Fermi level. The range is the span of those atoms' line-ups. That span is between single sites of a thin, relaxed slab, and isn't the mean's error. In 173 test designs the innermost atoms alone moved the mean by at most about 0.25 eV.", "bulk_HSE06_and_r2SCAN_edges_seconds_on_16_CPUs": 6, "structure_relaxed_by_PET_MAD": {"cell_angstrom": [[4.839, 2.794, 0.0], [-6.451, 5.587, 0.0], [0.0, 0.0, 27.838]], "elements": ["Li", "Li", "Li", "Li", "Li", "O", "O", "O", "O", "O", "Li", "Li", "Li", "Li", "Li", "Li", "Li", "Li", "Li", "Li", "O", "O", "O", "O", "O", "Li", "Li", "Li", "Li", "Li", "Li", "Li", "Li", "Li", "Li", "O", "O", "O", "O", "O", "Li", "Li", "Li", "Li", "Li", "Li", "Li", "Li", "Li", "Li", "O", "O", "O", "O", "O", "Li", "Li", "Li", "Li", "Li", "Rh", "Rh", "Rh", "Rh", "Rh", "Rh", "Rh", "Rh", "Rh", "Rh", "Rh", "Rh", "Rh", "Rh", "Rh", "Rh", "Rh", "Rh", "Rh", "Rh", "Rh", "Rh", "Rh", "Rh"], "positions_angstrom": [[-4.844, 4.652, 5.5], [1.608, 4.652, 5.5], [-1.618, 4.652, 5.5], [-3.231, 7.446, 5.5], [-0.005, 1.859, 5.5], [-1.616, 6.515, 6.133], [-0.004, 3.721, 6.133], [-3.229, 3.721, 6.133], [-4.842, 6.515, 6.133], [3.222, 3.721, 6.133], [-3.23, 5.585, 6.797], [-1.618, 2.791, 6.797], [-0.005, 5.585, 6.797], [4.834, 2.791, 6.797], [1.608, 2.791, 6.797], [-1.613, 6.516, 8.118], [-0.0, 3.723, 8.118], [-3.226, 3.723, 8.118], [-4.839, 6.516, 8.118], [3.226, 3.723, 8.118], [-3.224, 5.588, 8.782], [-1.611, 2.794, 8.782], [0.002, 5.588, 8.782], [-6.45, 5.588, 8.782], [1.615, 2.794, 8.782], [-4.839, 4.656, 9.442], [1.613, 4.656, 9.442], [-1.613, 4.656, 9.442], [3.226, 1.862, 9.442], [0.0, 1.862, 9.442], [-3.224, 5.583, 10.751], [-1.612, 2.794, 10.751], [-0.001, 5.589, 10.75], [-0.002, 0.003, 10.751], [1.614, 2.792, 10.75], [-4.829, 4.65, 11.432], [1.623, 4.66, 11.44], [-1.62, 4.654, 11.428], [-3.225, 7.459, 11.432], [-0.004, 1.856, 11.427], [-1.612, 6.524, 12.061], [0.015, 3.734, 12.058], [-3.232, 3.714, 12.068], [1.62, 0.93, 12.06], [3.213, 3.724, 12.067], [-4.852, 4.683, 13.43], [1.617, 4.658, 13.486], [-1.594, 4.64, 13.389], [3.243, 1.839, 13.434], [-0.004, 1.884, 13.387], [-1.622, 6.532, 14.022], [0.001, 3.724, 13.985], [-3.221, 3.705, 14.138], [1.622, 0.915, 14.017], [3.212, 3.735, 14.143], [-3.154, 5.547, 14.739], [-1.526, 2.841, 14.785], [-0.051, 5.625, 14.688], [0.006, 0.084, 14.744], [1.616, 2.731, 14.685], [-2.286, 7.018, 16.806], [-3.58, 9.38, 16.696], [-4.95, 11.751, 16.699], [0.104, 8.462, 16.81], [-6.08, 7.975, 16.886], [-7.414, 10.286, 16.884], [-2.833, 5.173, 18.616], [-4.138, 7.526, 18.584], [-5.467, 9.87, 18.561], [-0.383, 6.604, 18.586], [-1.768, 8.911, 18.616], [-3.131, 11.219, 18.618], [-2.287, 7.05, 20.444], [-3.631, 9.378, 20.444], [-4.975, 11.706, 20.444], [0.132, 8.446, 20.444], [-6.051, 7.981, 20.444], [-7.395, 10.309, 20.444], [-2.825, 5.187, 22.338], [-4.169, 7.515, 22.338], [-5.513, 9.843, 22.338], [-0.406, 6.584, 22.338], [-1.75, 8.912, 22.338], [-3.094, 11.24, 22.338]]}, "structure_relaxed_by_DFT": {"cell_angstrom": [[4.839, 2.794, 0.0], [-6.451, 5.587, 0.0], [0.0, 0.0, 27.838]], "elements": ["Li", "Li", "Li", "Li", "Li", "O", "O", "O", "O", "O", "Li", "Li", "Li", "Li", "Li", "Li", "Li", "Li", "Li", "Li", "O", "O", "O", "O", "O", "Li", "Li", "Li", "Li", "Li", "Li", "Li", "Li", "Li", "Li", "O", "O", "O", "O", "O", "Li", "Li", "Li", "Li", "Li", "Li", "Li", "Li", "Li", "Li", "O", "O", "O", "O", "O", "Li", "Li", "Li", "Li", "Li", "Rh", "Rh", "Rh", "Rh", "Rh", "Rh", "Rh", "Rh", "Rh", "Rh", "Rh", "Rh", "Rh", "Rh", "Rh", "Rh", "Rh", "Rh", "Rh", "Rh", "Rh", "Rh", "Rh", "Rh"], "positions_angstrom": [[-4.844, 4.652, 5.5], [1.608, 4.652, 5.5], [-1.618, 4.652, 5.5], [-3.231, 7.446, 5.5], [-0.005, 1.859, 5.5], [-1.616, 6.515, 6.133], [-0.004, 3.721, 6.133], [-3.229, 3.721, 6.133], [-4.842, 6.515, 6.133], [3.222, 3.721, 6.133], [-3.23, 5.585, 6.797], [-1.618, 2.791, 6.797], [-0.005, 5.585, 6.797], [4.834, 2.791, 6.797], [1.608, 2.791, 6.797], [-1.613, 6.516, 8.118], [-0.0, 3.723, 8.118], [-3.226, 3.723, 8.118], [-4.839, 6.516, 8.118], [3.226, 3.723, 8.118], [-3.224, 5.588, 8.782], [-1.611, 2.794, 8.782], [0.002, 5.588, 8.782], [-6.45, 5.588, 8.782], [1.615, 2.794, 8.782], [-4.839, 4.656, 9.442], [1.613, 4.656, 9.442], [-1.613, 4.656, 9.442], [3.226, 1.862, 9.442], [0.0, 1.862, 9.442], [-3.229, 5.581, 10.754], [-1.615, 2.792, 10.753], [-0.01, 5.586, 10.753], [-0.006, -0.001, 10.754], [1.608, 2.785, 10.753], [-4.833, 4.639, 11.428], [1.619, 4.659, 11.438], [-1.635, 4.649, 11.418], [-3.236, 7.461, 11.427], [-0.016, 1.846, 11.416], [-1.625, 6.525, 12.065], [0.012, 3.732, 12.051], [-3.243, 3.7, 12.065], [1.614, 0.916, 12.063], [3.197, 3.72, 12.063], [-4.862, 4.664, 13.437], [1.609, 4.651, 13.513], [-1.616, 4.633, 13.374], [3.223, 1.838, 13.436], [-0.018, 1.868, 13.369], [-1.642, 6.526, 14.0], [-0.014, 3.715, 13.94], [-3.236, 3.686, 14.207], [1.607, 0.901, 13.995], [3.191, 3.731, 14.198], [-3.166, 5.566, 14.728], [-1.496, 2.854, 14.786], [-0.091, 5.579, 14.669], [0.014, 0.065, 14.73], [1.562, 2.717, 14.667], [-2.22, 7.04, 16.779], [-3.528, 9.378, 16.608], [-4.922, 11.8, 16.603], [0.157, 8.51, 16.783], [-6.027, 8.004, 16.872], [-7.362, 10.318, 16.87], [-2.801, 5.194, 18.58], [-4.092, 7.564, 18.556], [-5.413, 9.903, 18.515], [-0.326, 6.626, 18.555], [-1.733, 8.928, 18.579], [-3.109, 11.232, 18.557], [-2.241, 7.077, 20.414], [-3.585, 9.405, 20.414], [-4.929, 11.733, 20.414], [0.178, 8.473, 20.414], [-6.004, 8.008, 20.414], [-7.348, 10.336, 20.414], [-2.779, 5.214, 22.308], [-4.123, 7.542, 22.308], [-5.467, 9.87, 22.308], [-0.359, 6.611, 22.308], [-1.704, 8.939, 22.308], [-3.048, 11.267, 22.308]]}, "run_times": ["search of a film's placings with PET-MAD (84 atoms): 43 s on 16 vCPUs (Intel Xeon).", "r²SCAN+rVV10 relaxation of a slab, 5 runs (24 to 84 atoms): 35 to 164 s each on 16 vCPUs (AMD EPYC, Intel Xeon).", "r²SCAN+rVV10 levels of a slab (84 atoms): 32 s on 16 vCPUs (AMD EPYC)."]}